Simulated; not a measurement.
{"series": "Li through openings in monolayer 1T-PtS₂", "what_changes": "the opening", "about": "These values are gathered from the members' own records, and the series may have further members that aren't given here. A pair of members is compared in the methods that have both. The methods disagree on it if two put it in opposite orders, each by more than any stated margin, and it's otherwise too close to tell if one is within that margin. Signs are counted likewise. A percentage is null where the mean size is within the margin. Agreement between methods doesn't show that they're right.", "quantities": [{"quantity": "the barrier for one neutral atom to pass through, from where it lands on the upper face (0 where it falls into the opening; a low one can hide a deep trap, as it leaves out the energy to get away), in eV", "methods_and_checks": ["Plane-wave PAW DFT in our DFT code, on a neutral, free-standing sheet. r²SCAN+rVV10 (in TaS₂ and NbS₂, rev-vdW-DF2) relaxed the minima and paths, which the learned potential PET-MAD-S 1.6 proposed, and the other functionals are single points at its structures. The barriers are unchecked, as we found no measured one for a metal's passage through a known opening. Against related measurements, mostly on supported sheets or bulk crystals, r²SCAN+rVV10 missed two of our marks. Taking a top under the free atom's energy plus 0.3 eV as passable, it gave 4 of 5 reported outcomes (3 of them inferred with DFT's help), but not the only one that was blocked, Au at bilayer silica. For K on graphene it gave a binding 46% (0.46 eV) stronger, and a height just over 7% lower, than those on graphite, against marks of 25% and 7%. It met our marks on 6 bond lengths in graphene's holes (1.2% off on average; 4 are EXAFS fits of N-doped carbon powders) and on adatoms' sites and magnetism (5 of 6 right, but not Co's site). The search can miss a lower path or minimum. A second one, with other random starts and twice the effort, moved 5 of 58 random cases' barriers by over 0.1 eV: one down by 0.4 eV (53%), and four up by 8 to 14%. Another learned potential led DFT to a barrier over 0.1 eV lower in 2 of 27 (by 4 to 5%), and to such a deeper minimum in 1 of 28 (by 7% of its binding). Cells about twice as large moved 10 barriers by 0.05 eV on average (1.5% of their mean, but 45% of the smallest), and their binding energies by up to 7%, though the cases that depend most on the k-mesh weren't among them. In 4 cases VASP, on the same structures, differed by up to 0.02 eV in the barrier (at most 8%) and up to 0.13 eV in the binding energy (29% of that one)."], "members": [{"member": "no defect", "r²SCAN+rVV10": 2.67, "HSE06+rVV10": 2.58, "rev-vdW-DF2": 2.54, "RPBE": 2.49}, {"member": "one S vacancy in the upper face", "r²SCAN+rVV10": 1.87, "HSE06+rVV10": 1.81, "rev-vdW-DF2": 1.89, "RPBE": 1.94}, {"member": "two S vacancies, one in each face and as close as they can be", "r²SCAN+rVV10": 1.53, "HSE06+rVV10": 1.6, "rev-vdW-DF2": 1.48, "RPBE": 1.44}], "agreement": {"margin": 0.1, "all methods": {"on_each_member's_sign": {"agree": 3, "disagree": 0}, "on_each_pair's_order": {"agree": 3, "disagree": 0}}, "HSE06+rVV10 against r²SCAN+rVV10": {"on_each_member's_sign": {"agree": 3, "disagree": 0}, "on_each_pair's_order": {"agree": 3, "disagree": 0}, "mean_difference": -0.0267, "mean_absolute_difference_as_percent_of_the_mean_size": 3.6, "mean_absolute_difference_in_changes_between_members_as_percent_of_their_mean_size": 14.0}, "rev-vdW-DF2 against r²SCAN+rVV10": {"on_each_member's_sign": {"agree": 3, "disagree": 0}, "on_each_pair's_order": {"agree": 3, "disagree": 0}, "mean_difference": -0.0533, "mean_absolute_difference_as_percent_of_the_mean_size": 3.3, "mean_absolute_difference_in_changes_between_members_as_percent_of_their_mean_size": 13.2}, "RPBE against r²SCAN+rVV10": {"on_each_member's_sign": {"agree": 3, "disagree": 0}, "on_each_pair's_order": {"agree": 3, "disagree": 0}, "mean_difference": -0.0667, "mean_absolute_difference_as_percent_of_the_mean_size": 5.6, "mean_absolute_difference_in_changes_between_members_as_percent_of_their_mean_size": 21.9}}}, {"quantity": "the atom's binding energy in the deepest minimum that was found at the opening with the sheet's atoms in their places, from the free atom (positive where it binds), in eV", "methods_and_checks": ["Plane-wave PAW DFT in our DFT code, on a neutral, free-standing sheet. r²SCAN+rVV10 (in TaS₂ and NbS₂, rev-vdW-DF2) relaxed the minima and paths, which the learned potential PET-MAD-S 1.6 proposed, and the other functionals are single points at its structures. The barriers are unchecked, as we found no measured one for a metal's passage through a known opening. Against related measurements, mostly on supported sheets or bulk crystals, r²SCAN+rVV10 missed two of our marks. Taking a top under the free atom's energy plus 0.3 eV as passable, it gave 4 of 5 reported outcomes (3 of them inferred with DFT's help), but not the only one that was blocked, Au at bilayer silica. For K on graphene it gave a binding 46% (0.46 eV) stronger, and a height just over 7% lower, than those on graphite, against marks of 25% and 7%. It met our marks on 6 bond lengths in graphene's holes (1.2% off on average; 4 are EXAFS fits of N-doped carbon powders) and on adatoms' sites and magnetism (5 of 6 right, but not Co's site). The search can miss a lower path or minimum. A second one, with other random starts and twice the effort, moved 5 of 58 random cases' barriers by over 0.1 eV: one down by 0.4 eV (53%), and four up by 8 to 14%. Another learned potential led DFT to a barrier over 0.1 eV lower in 2 of 27 (by 4 to 5%), and to such a deeper minimum in 1 of 28 (by 7% of its binding). Cells about twice as large moved 10 barriers by 0.05 eV on average (1.5% of their mean, but 45% of the smallest), and their binding energies by up to 7%, though the cases that depend most on the k-mesh weren't among them. In 4 cases VASP, on the same structures, differed by up to 0.02 eV in the barrier (at most 8%) and up to 0.13 eV in the binding energy (29% of that one)."], "members": [{"member": "no defect", "r²SCAN+rVV10": 2.23, "HSE06+rVV10": 2.1, "rev-vdW-DF2": 2.11, "RPBE": 1.84}, {"member": "one S vacancy in the upper face", "r²SCAN+rVV10": 3.01, "HSE06+rVV10": 3.05, "rev-vdW-DF2": 2.77, "RPBE": 2.51}, {"member": "two S vacancies, one in each face and as close as they can be", "r²SCAN+rVV10": 3.21, "HSE06+rVV10": 3.32, "rev-vdW-DF2": 2.97, "RPBE": 2.7}], "agreement": {"margin": 0.1, "all methods": {"on_each_member's_sign": {"agree": 3, "disagree": 0}, "on_each_pair's_order": {"agree": 3, "disagree": 0}}, "HSE06+rVV10 against r²SCAN+rVV10": {"on_each_member's_sign": {"agree": 3, "disagree": 0}, "on_each_pair's_order": {"agree": 3, "disagree": 0}, "mean_difference": 0.00667, "mean_absolute_difference_as_percent_of_the_mean_size": 3.3, "mean_absolute_difference_in_changes_between_members_as_percent_of_their_mean_size": 24.5}, "rev-vdW-DF2 against r²SCAN+rVV10": {"on_each_member's_sign": {"agree": 3, "disagree": 0}, "on_each_pair's_order": {"agree": 3, "disagree": 0}, "mean_difference": -0.2, "mean_absolute_difference_as_percent_of_the_mean_size": 7.1, "mean_absolute_difference_in_changes_between_members_as_percent_of_their_mean_size": 12.2}, "RPBE against r²SCAN+rVV10": {"on_each_member's_sign": {"agree": 3, "disagree": 0}, "on_each_pair's_order": {"agree": 3, "disagree": 0}, "mean_difference": -0.467, "mean_absolute_difference_as_percent_of_the_mean_size": 16.6, "mean_absolute_difference_in_changes_between_members_as_percent_of_their_mean_size": 12.2}}}]}